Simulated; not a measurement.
{"formula": "Hf3PdCu2Al3", "space_group": "P-62m", "property": "plasma frequency and Fermi velocity", "method": {"name": "r²SCAN", "program": "The DFT code and BoltzTraP2 26.3.1", "known_error": "In our tests on 28 metals, its plasma frequencies missed the measured ones by 13% in the median and were mostly too high, most of all in the magnets Fe and FeSn, at 1.7 and 2.6 times the measured."}, "notes": ["BoltzTraP2 interpolated the bands from 288 irreducible k-points. The sums over the Fermi surface are at 300 K, without spin–orbit coupling. The plasma frequency is Drude's, unscreened. All electrons are taken to have one mean free path λ, which isn't calculated. Correlations that make electrons heavier are left out."], "values": {"plasma_frequency_eV": 2.9, "rms_fermi_velocity_1e5_m_per_s": 3.82, "resistivity_times_mean_free_path_1e-16_ohm_m2": 23.5, "lowest_plasma_frequency_eV": 2.03, "highest_plasma_frequency_eV": 4.12, "resistivity_times_mean_free_path_along_best_axis_1e-16_ohm_m2": 12.6, "resistivity_times_mean_free_path_along_worst_axis_1e-16_ohm_m2": 41.4}, "structure": {"cell": {"a": 6.51, "c": 4.038}, "sites": [["Hf", "3f", 0.4247, 0, 0], ["Pd", "1a", 0, 0, 0], ["Cu", "2d", "1/3", "2/3", 0.5], ["Al", "3g", 0.7501, 0, 0.5]], "relaxed_in": "r²SCAN", "starting_structure": "a calculated one from the Open Quantum Materials Database"}, "ground_state": {"method": "r²SCAN", "program": "dft", "energy_above_hull_meV_per_atom": 0, "magnetic_order": "none"}, "notes_on_the_results": {"notes": ["The plasma frequency is 2.03 eV in the ab plane and 4.12 along c, with a root mean square of 2.90. On their own k-mesh, these sums have 0.36 states per eV and atom at the Fermi level.", "The resistivity times λ is 41.4 × 10⁻¹⁶ Ω m² in the ab plane and 12.6 along c, with a harmonic mean of 23.5."]}, "run_times": {"this_property": ["r²SCAN single point with band energies, 2 runs (9 atoms, 360 k-points): 20 s (bands at 56 k-points) and 32 s (bands at 126 k-points) on 4 vCPUs (AMD EPYC).", "r²SCAN single point with band energies, 3 runs (9 atoms, 360 k-points): from 19 s (bands at 288 k-points) to 25 s (bands at 320 k-points) on 16 vCPUs (AMD EPYC), summing to 67 s.", "BoltzTraP2, band interpolation and Boltzmann transport, 3 runs (9 atoms, 7 bands): from 4 s (288 irreducible k-points) to 5 s (126 irreducible k-points) on 4 vCPUs (AMD EPYC), summing to 14 s.", "Together these used 22 vCPU-minutes."]}}